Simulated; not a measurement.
{"formula": "C8H12O6P2", "space_group": "P2_1/c", "property": "electric field gradients and quadrupole couplings", "method": {"name": "r²SCAN+rVV10", "program": "dft", "known_error": "In our tests on 74 crystals, 83 quadrupole couplings of various elements lay typically 10% from the measured ones, and within 25% four times in five, though small ones can be far off."}, "notes": ["The gradients are for atoms at rest. Vzz is the tensor's principal value of largest size. A coupling is the size of eQVzz/h, for the isotope's tabulated quadrupole moment Q (Stone, IAEA, INDC(NDS)-0833, 2021). A site's number counts its element's sites in the structure's order.", "Our tests had no ²H. Where water or a CH₃, NH₃ or NH₄ group turns, a measured coupling is an average, and can be far smaller.", "The remaining notes are on the crystal's structure and ground state.", "In a crystal of molecules, the gap in r²SCAN+rVV10 was typically 35 to 45% narrower than by G₀W₀ in our tests."], "caution": "Some of these results are doubtful; see the notes after them.", "values": {"sites": {"C1": {"Vzz_1e21_V_per_m2": 2.83, "asymmetry": 0.16}, "C2": {"Vzz_1e21_V_per_m2": 2.39, "asymmetry": 0.78}, "C3": {"Vzz_1e21_V_per_m2": 2.89, "asymmetry": 0.08}, "C4": {"Vzz_1e21_V_per_m2": -0.76, "asymmetry": 0.79}, "H1": {"Vzz_1e21_V_per_m2": 2.7, "asymmetry": 0.04, "isotope": "2H", "quadrupole_coupling_size_MHz": 0.187, "highest_NQR_line_MHz": 0.142}, "H2": {"Vzz_1e21_V_per_m2": 2.88, "asymmetry": 0.07, "isotope": "2H", "quadrupole_coupling_size_MHz": 0.199, "highest_NQR_line_MHz": 0.153}, "H3": {"Vzz_1e21_V_per_m2": 2.73, "asymmetry": 0.04, "isotope": "2H", "quadrupole_coupling_size_MHz": 0.188, "highest_NQR_line_MHz": 0.143}, "H4": {"Vzz_1e21_V_per_m2": 2.81, "asymmetry": 0.07, "isotope": "2H", "quadrupole_coupling_size_MHz": 0.194, "highest_NQR_line_MHz": 0.149}, "H5": {"Vzz_1e21_V_per_m2": 2.62, "asymmetry": 0.12, "isotope": "2H", "quadrupole_coupling_size_MHz": 0.181, "highest_NQR_line_MHz": 0.141}, "H6": {"Vzz_1e21_V_per_m2": 2.49, "asymmetry": 0.13, "isotope": "2H", "quadrupole_coupling_size_MHz": 0.172, "highest_NQR_line_MHz": 0.135}, "P": {"Vzz_1e21_V_per_m2": -4.34, "asymmetry": 0.89}, "O1": {"Vzz_1e21_V_per_m2": 11.2, "asymmetry": 0.84, "Vzz_axis": "at 35° to the line to its nearest atom, an H", "isotope": "17O", "quadrupole_coupling_size_MHz": 6.94, "highest_NQR_line_MHz": 1.88}, "O2": {"Vzz_1e21_V_per_m2": 8.63, "asymmetry": 0.4, "Vzz_axis": "towards a neighbouring P", "isotope": "17O", "quadrupole_coupling_size_MHz": 5.34, "highest_NQR_line_MHz": 1.56}, "O3": {"Vzz_1e21_V_per_m2": 11.1, "asymmetry": 0.72, "Vzz_axis": "at 34° to the line to its nearest atom, an H", "isotope": "17O", "quadrupole_coupling_size_MHz": 6.88, "highest_NQR_line_MHz": 1.91}}}, "structure": {"cell": {"a": 8.469, "b": 7.557, "c": 9.314, "beta": 119.47}, "sites": [["C", "4e", 0.0803, 0.1346, 0.1147], ["C", "4e", 0.0838, 0.5635, 0.412], ["C", "4e", 0.1633, 0.0719, 0.0279], ["C", "4e", 0.1759, 0.6337, 0.3206], ["H", "4e", 0.0822, 0.7075, 0.2102], ["H", "4e", 0.145, 0.2385, 0.2054], ["H", "4e", 0.2353, 0.5275, 0.283], ["H", "4e", 0.2913, 0.1285, 0.051], ["H", "4e", 0.3656, 0.0318, 0.5479], ["H", "4e", 0.4679, 0.6755, 0.6996], ["P", "4e", 0.3613, 0.7231, 0.9466], ["O", "4e", 0.2753, 0.5668, -0.0049], ["O", "4e", 0.4649, 0.6637, 0.8623], ["O", "4e", 0.4973, 0.6763, 0.607]], "relaxed_in": "r²SCAN+rVV10", "starting_structure": "a measured one from the Crystallography Open Database"}, "ground_state": {"method": "r²SCAN+rVV10", "program": "dft", "energy_above_hull_meV_per_atom": 65, "magnetic_order": "none"}, "notes_on_the_results": {"notes": ["By Löwdin's projections, O1's p orbital along the axis of Vzz holds 1.46 electrons, and the two across it 1.80 each on average; O2's p orbital along the axis of Vzz holds 1.54 electrons, and the two across it 1.78 each on average; O3's p orbital along the axis of Vzz holds 1.47 electrons, and the two across it 1.80 each on average. These counts move charge from anions to cations, so they compare only between sites with like neighbours, and to about 0.03 electron. In our tests such counts followed large changes of a gradient, but not always those of about 10%.", "Where the asymmetry is near 1, Vzz's sign and axis say little."]}, "run_times": {"this_property": ["r²SCAN+rVV10 single point with electric field gradients (56 atoms, 100 k-points): 18 s on 16 vCPUs (AMD EPYC).", "r²SCAN+rVV10 single point (56 atoms, 100 k-points): 28 s on 16 vCPUs (AMD EPYC).", "Together these used 12 vCPU-minutes."]}}